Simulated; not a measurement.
{"formula": "Y2Pd2Pb", "space_group": "P4/mbm", "property": "Bader charges", "method": {"name": "r²SCAN, with Bader's analysis of the density", "program": "our DFT code", "known_error": "In our tests on over 100 crystals, our DFT code's and VASP's mean charges of an element differed by 0.01 e in the median, and by about 0.3 e at most, in perchlorates, where our DFT code's match a calculation with all the electrons."}, "notes": ["A Bader charge is not an oxidation state: in a salt it's usually smaller, and in an alloy it also counts how the atoms share the space.", "Our own script averages the atoms' charges, and gives any maximum of the density on a bond between two like atoms of a non-metal or metalloid to those atoms.", "Electrons between the atoms, as in an electride, count as an atom's unless the density has a maximum there.", "The values leave out spin–orbit coupling."], "values": {"mean_charges_e": {"Y": 1.7, "Pd": -1.33, "Pb": -0.73}, "mean_basin_volumes_Å3": {"Y": 15.6, "Pd": 24.9, "Pb": 31.1}}, "structure": {"cell": {"a": 7.81, "c": 3.678}, "sites": [["Y", "4g", 0.1741, 0.6741, 0], ["Pd", "4h", 0.3752, 0.8752, 0.5], ["Pb", "2b", 0, 0, 0.5]], "relaxed_in": "r²SCAN", "starting_structure": "a measured one from the Crystallography Open Database"}, "ground_state": {"method": "r²SCAN", "program": "our DFT code", "energy_above_hull_meV_per_atom": 0, "magnetic_order": "none"}, "run_times": {"this_property": ["Our DFT code, r²SCAN single point with Bader charges (10 atoms, 400 k-points): 23 s on 4 vCPUs (AMD EPYC)."]}}